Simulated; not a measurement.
{"formula": "Sc6IrZn3", "space_group": "P2_1/m", "property": "Bader charges", "method": {"name": "r²SCAN, with Bader's analysis of the density", "program": "our DFT code", "known_error": "In our tests on over 100 crystals, our DFT code's and VASP's mean charges of an element differed by 0.01 e in the median, and by about 0.3 e at most, in perchlorates, where our DFT code's match a calculation with all the electrons."}, "notes": ["Sites are numbered by element in the order of the structure's list, and are given only where an element's atoms differ by 0.05 e or more.", "A Bader charge is not an oxidation state: in a salt it's usually smaller, and in an alloy it also counts how the atoms share the space.", "Our own script averages the atoms' charges, and gives any maximum of the density on a bond between two like atoms of a non-metal or metalloid to those atoms.", "Electrons between the atoms, as in an electride, count as an atom's unless the density has a maximum there.", "The values leave out spin–orbit coupling."], "caution": "The crystal's structure or ground state is in some doubt; see the notes after the results.", "structure": {"cell": {"a": 8.257, "b": 4.729, "c": 10.356, "beta": 108.25}, "sites": [["Sc", "2e", 0.0307, 0.25, 0.4103], ["Sc", "2e", 0.2635, 0.25, 0.0012], ["Sc", "2e", 0.3735, 0.25, 0.3392], ["Sc", "2e", 0.3852, 0.25, 0.6335], ["Sc", "2e", 0.6562, 0.25, 0.1777], ["Sc", "2e", 0.8329, 0.25, 0.8333], ["Ir", "2e", 0.5421, 0.25, 0.9016], ["Zn", "2e", 0.0944, 0.25, 0.7178], ["Zn", "2e", 0.7278, 0.25, 0.528], ["Zn", "2e", 0.9829, 0.25, 0.1303]], "relaxed_in": "r²SCAN", "starting_structure": "a calculated one from the Alexandria database"}, "values": {"mean_charges_e": {"Sc": 1.36, "Ir": -2.9, "Zn": -1.74}, "charges_of_unlike_sites_e": {"Sc1": 1.34, "Sc2": 1.5, "Sc3": 1.16, "Sc4": 1.27, "Sc5": 1.46, "Sc6": 1.39, "Zn1": -1.45, "Zn2": -2.19, "Zn3": -1.6}, "mean_basin_volumes_Å3": {"Sc": 12.8, "Ir": 33.3, "Zn": 27.3}}, "ground_state": {"method": "r²SCAN", "program": "our DFT code", "energy_above_hull_meV_per_atom": 56, "magnetic_order": "ferromagnetic", "kind_of_order_is_decided_in_this_method": false}, "notes_on_the_results": {"notes": ["The remaining notes are on the crystal's structure and ground state.", "The magnetic order is undecided, since the lowest states are too close to rank with confidence. DFT often gives a metal weak moments that the real one lacks, so this one's may not be real."]}, "run_times": {"this_property": ["Our DFT code, r²SCAN single point with Bader charges (20 atoms, 240 k-points, spin-polarised): 63 s on 16 vCPUs (AMD EPYC)."]}}